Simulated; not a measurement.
{"formula": "AmTiSbO6", "space_group": "P312", "property": "Mössbauer parameters", "of": {"nucleus": "121Sb"}, "method": {"name": "r²SCAN", "program": "dft", "known_error": "In our tests its isomer shifts missed 16 measured ones by 0.5 mm/s on average, and its quadrupole couplings missed 83 measured ones of various elements, three of them Sb's, by 10% in the median."}, "notes": ["The parameters are for atoms at rest. Velocities are for the γ ray of 37.13 keV. The coupling is eQVzz, for the ground level's tabulated quadrupole moment Q of −543 mb (Stone, IAEA, INDC(NDS)-0833, 2021).", "The hyperfine field rests on the calculated magnetic order, leaves out its orbital and dipolar parts, and isn't given as a value. At Sb in Pd₂MnSb it was 15% too large (Phys. Rev. C 13, OSTI 7362589).", "The isomer shift is against InSb, from the density at the nucleus by a straight line that is fitted to the measured shifts of 16 sites. In our tests that line put InSb itself at +0.47 mm/s, and not at zero. How well it ranks similar crystals hasn't been tested.", "Spin–orbit coupling is left out, which can move the gradients at and beside Am and Sb. In our tests it moved some heavy elements' by next to nothing, and Bi's in Bi₂Se₃ by over half.", "The gradients are those of the magnetic state, whose order, uneven filling of the orbitals or slight distortion can give a site a gradient or an asymmetry that the structure's symmetry forbids.", "The remaining notes are on the crystal's structure and ground state.", "Nearly all the compounds of Am from which the hull is built are copies of like elements' compounds, so a missing competing phase is likelier than usual.", "A partly filled 5f shell has several states in r²SCAN, and a calculation can end in one that is up to 0.1 eV per atom above the lowest, with another gap and another ranking of the magnetic orders. In our tests against measurement, r²SCAN bound trivalent americium too weakly, by about 0.8 eV for each Am atom, and tetravalent by 0.4. So it can make americium divalent where it really isn't.", "The ground state's moments on americium are the spins alone, without the orbital moments that spin–orbit coupling brings. In trivalent americium, the usual kind, the orbital moment cancels the spin, so americium may really have no moment.", "r²SCAN puts the filled 5f levels of americium too high and the empty ones too low, so the real gap may be much wider than r²SCAN's, as it was by 1.5 to 2 eV in our tests of three dioxides.", "The ground state's two gaps alone don't show whether spin–orbit coupling has inverted the bands.", "With spin–orbit coupling a gap in r²SCAN is usually too narrow, unless the bands are inverted, so it needn't be nearer the real one than the gap without.", "r²SCAN can choose the wrong magnetic order, or give one to a crystal that really has none."], "caution": "The crystal's structure or ground state is in some doubt; see the notes after the results.", "values": {"sites": {"Sb": {"isomer_shift_mm_per_s": 8.09, "quadrupole_coupling_mm_per_s": -0.98, "Vzz_1e21_V_per_m2": 2.24, "asymmetry": 0.06, "Vzz_axis": "at 54° to its shortest bond (to O)", "contact_hyperfine_field_T": null}}}, "structure": {"cell": {"a": 5.206, "c": 5.043}, "sites": [["Am", "1a", 0, 0, 0], ["Ti", "1d", "1/3", "2/3", 0.5], ["Sb", "1f", "2/3", "1/3", 0.5], ["O", "6l", 0.0019, 0.3695, 0.2846]], "relaxed_in": "r²SCAN", "starting_structure": "a calculated one, made by putting other elements into a structure from the Materials Project or the Crystallography Open Database, with its cell estimated from like compounds, by learned potentials and a fit to DFT's volumes"}, "ground_state": {"method": "r²SCAN", "program": "dft", "energy_above_hull_meV_per_atom": 21, "magnetic_order": "ferromagnetic", "kind_of_order_is_decided_in_this_method": false}, "notes_on_the_results": {"notes": ["At Sb the calculation gives a contact hyperfine field of +13.7 T, counted as positive along the crystal's net spin moment.", "By Löwdin's projections, Sb's valence shell holds 0.96 s and 1.75 p electrons, of which the p orbital along the axis of Vzz holds 0.57 electrons, and the two across it 0.59 each on average. These counts move charge from anions to cations, so they compare only between sites with like neighbours, and to about 0.03 electron. In our tests an imbalance of under 0.2 electron followed the gradient poorly. In a few test crystals an s electron was worth about −19 mm/s of shift, and a p electron +1.", "The remaining notes are on the crystal's structure and ground state.", "The magnetic order is undecided, since the lowest states are too close to rank with confidence.", "A distortion to a lower symmetry strains the crystal by up to 1.3% and shifts atoms by up to 0.03 Å, which is averaged out in the structure that is given."]}, "run_times": {"this_property": ["r²SCAN single point with electric field gradients (9 atoms, 320 k-points, spin-polarised): 34 s on 16 vCPUs (AMD EPYC).", "r²SCAN single point (9 atoms, 320 k-points, spin-polarised): 43 s on 16 vCPUs (AMD EPYC).", "Together these used 21 vCPU-minutes."]}}